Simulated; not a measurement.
{"subject": "Diffusion of one Fe adatom at a B step (with a triangular microfacet) of Ni(111)", "series": ["Adatoms at a B step (with a triangular microfacet) of Ni(111), in which the adatom changes", "Fe adatoms at a B step (with a triangular microfacet) of metals' close-packed faces, in which the substrate's metal changes"], "substrate": "The cell has Ni₉₆ and one adatom, in 10.05 × 11.79 Å at 90°, and is 24.6 Å high. It was cut from the fcc crystal (a = 3.554 Å in RPBE), with close-packed rows along x, and its lowest 48 atoms are held. The slab is the vicinal (3 3 2) face, whose straight steps have no kinks and lie only five or six rows apart. In RPBE the slab's moments of over 0.3 μB are all parallel. The clean slab was relaxed in each semilocal method, also from one random shake, which found nothing lower by over 0.02 eV. No other reconstruction was tried, whatever the real face does.", "method": {"RPBE": "Plane-wave PAW in the DFT code, with a cutoff of 420 eV (the middle of a smooth one), 3 × 3 k-points centred on Γ, Gaussian smearing of 0.15 eV extrapolated to zero, and a dipole correction. Spin is collinear, with a free moment. Each site and saddle is converged to 0.03 eV/Å on DFT's own forces, and each saddle's DFT curvature along its path is negative or nearly zero, unless a doubt says otherwise. Forces had an SCF tolerance of 1e-6 eV an atom, which is looser than the default. Each energy had the default, and the program's search for lower electronic states. In a magnetic slab that search keeps the order of the slab's moments.", "r²SCAN+rVV10": "Converged in the same way at its own lattice constant (-2.5%), with a cutoff of 510 eV. Its points began at RPBE's, and it had no search of its own for other sites or paths.", "search": "The learned potential PET-OMat-S v1.0.0, corrected to this case's 28 RPBE points, proposed the structures. From 17 unlike places it found 6 sites and traced 5 paths between sites, and 3 exchanges with one surface atom, of which DFT followed the lowest if it came within about 0.6 eV of the hops. Every energy here is DFT's, but which sites a saddle joins, and the stability of each point in other directions, rest on that corrected potential.", "left_out": "The energies have no zero-point or thermal part, and no spin–orbit coupling. The cell is neutral, and the surface has no defects but those named."}, "known_errors": ["Against 5 measured barriers along steps, r²SCAN+rVV10's median error is 35% (0.27 eV), and against 10 measured Ehrlich–Schwoebel barriers it is 0.15 eV (120% of their mean size), with 0.68 eV the worst. PBEsol's are 39% and 136%, and RPBE's 30% and 98%. Always guessing the median measured value would err by 18% and 0.05 eV (44%), so both miss our marks. It was noticed afterwards that one measured descent probably counts from a trap at the step's brink. Counted so, r²SCAN+rVV10's median error falls to 0.10 eV (85%), which still misses. Real steps have kinks, at which descent can be easier. On flat faces, mostly of metals, r²SCAN+rVV10's barriers have a median error of 26% against 87 measurements, which misses our mark of 20%.", "Against 26 measured adsorption energies of metal atoms, nearly all on metals, r²SCAN+rVV10's median error is 26% (0.53 eV; always guessing the measured median gives 15%), and it binds too strongly in 21. That misses our mark of 10%.", "A harder search from other starts, begun on another potential, was made for 7 random cases of this sort (1 slower one had not ended, and may do worse). It changed none of 27 barriers by over 0.03 eV, and 1 more had a value in only one of the searches. Rearranged structures are only met by chance, and it met one over 0.1 eV below the usual search's lowest in none of those cases.", "In 4 random cases at steps, one more layer with a finer k-mesh and more vacuum changed barriers by a mean of 0.02 eV (4% of their mean size) and at most 0.05 eV, and adsorption energies by a mean of 0.01 eV (1% or less of their mean size) and at most 0.01 eV. It changed one case's Ehrlich–Schwoebel barriers by more, from +0.09 to -0.06 eV by a hop, and from -0.07 to -0.16 by exchange. Wider terraces weren't tried. "], "meanings": "An adsorption energy is from the clean slab and the free atom, and is negative where the atom binds. The terrace's hop runs along the step, between the first and second rows behind the edge's own. A barrier for descending counts from the lowest site at the brink, or from the terrace's if the brink has none. An Ehrlich–Schwoebel barrier is the descent's saddle less that of the terrace's hop. In an exchange the adatom takes the place of an atom of the edge, and pushes it out to the step's foot. Exchange on the terrace and along the foot isn't covered, though on some (100) faces it is the terrace's easier move.", "energies_eV": {"barrier for hopping on the terrace": {"RPBE": 0.092, "r²SCAN+rVV10": 0.123}, "barrier for hopping along the step's foot": {"RPBE": 0.335, "r²SCAN+rVV10": 0.386}, "barrier for descending by a hop": {"RPBE": 0.715, "r²SCAN+rVV10": 0.795}, "Ehrlich–Schwoebel barrier, by a hop": {"RPBE": 0.669}, "barrier for descending by exchange": {"RPBE": 0.203, "r²SCAN+rVV10": 0.307}, "Ehrlich–Schwoebel barrier, by exchange": {"RPBE": 0.157}, "energy at the step's foot, from the terrace": {"RPBE": -0.682}, "adsorption energy at the step's foot": {"RPBE": -4.079, "r²SCAN+rVV10": -4.729}}, "rates_per_second": {"about": "At 25, 100, 250 and 400 °C, for crossing one copy of that saddle from the site that its barrier counts from, by transition-state theory with no tunnelling or recrossing. Every method takes RPBE's prefactors, which treat the adatom alone, on a held slab, as a quantum harmonic oscillator. The prefactors haven't been checked against measurements, and an error of 0.1 eV in a barrier changes a rate 49-fold at 25 °C and 5.6-fold at 400 °C.", "hopping on the terrace": {"prefactor": "2.4e12, 2.4e12, 2.4e12, 2.4e12 (from vibrations of 3.1, 3.3 and 6.7 THz at the site, and 4.3 and 6.7 THz across the saddle)", "RPBE": "6.7e10, 1.4e11, 3.1e11, 4.9e11", "r²SCAN+rVV10": "2.0e10, 5.2e10, 1.6e11, 2.9e11"}, "hopping along the step's foot": {"prefactor": "2.2e12, 2.2e12, 2.2e12, 2.2e12 (from vibrations of 2.9, 4.5 and 6.1 THz at the site, and 5.7 and 6.2 THz across the saddle)", "RPBE": "4.9e6, 6.7e7, 1.3e9, 7.0e9", "r²SCAN+rVV10": "6.7e5, 1.4e7, 4.3e8, 2.9e9"}, "descending by a hop": {"prefactor": "2.4e12, 2.4e12, 2.3e12, 2.3e12 (from vibrations of 3.0, 3.4 and 6.6 THz at the site, and 4.4 and 6.4 THz across the saddle)", "RPBE": "1.9e0, 5.2e2, 3.0e5, 1.0e7", "r²SCAN+rVV10": "8.6e-2, 4.3e1, 5.2e4, 2.6e6"}, "descending by exchange": {"prefactor": "2.4e12, 2.4e12, 2.4e12, 2.4e12 (assumed to be that for hopping on the terrace, so these rates may be tenfold off or more)", "RPBE": "8.8e8, 4.3e9, 2.6e10, 7.2e10", "r²SCAN+rVV10": "1.5e7, 1.7e8, 2.6e9, 1.2e10"}}, "sites_and_saddles_in_RPBE": {"terrace site": {"nearest_neighbours_A": "1 Ni at 2.28, 1 Ni at 2.29, 1 Ni at 2.30", "distance_beyond_the_edge's_row_A": -3.59, "height_over_the_edge's_row_A": 1.82, "most_displaced_atom_of_the_slab": "Ni, by 0.06 Å", "adatom's_Bader_charge_e": 0.36, "adatom's_Hirshfeld_moment_muB_along_the_top_layer's": 3.4, "change_in_the_work_function_eV": -0.42, "atoms_around_the_adatom_A": "Fe 0.00 0.00 0.00; Ni -1.31 -0.39 -1.83; Ni 1.31 -0.39 -1.83; Ni 0.00 1.79 -1.43; Ni 0.00 -2.50 -2.18; Ni -2.51 1.75 -1.45; Ni 2.51 1.75 -1.45; Ni 0.00 0.71 -3.72; Ni -2.52 -2.51 -2.21; Ni 2.52 -2.51 -2.21"}, "saddle on the terrace": {"energy_over_the_terrace_site_eV": 0.092, "nearest_neighbours_A": "2 Ni at 2.23, 1 Ni at 2.65", "distance_beyond_the_edge's_row_A": -3.18, "height_over_the_edge's_row_A": 1.81, "most_displaced_atom_of_the_slab": "Ni, by 0.12 Å", "adatom's_Bader_charge_e": 0.35, "adatom's_Hirshfeld_moment_muB_along_the_top_layer's": 3.39, "change_in_the_work_function_eV": -0.41, "adatom's_rough_share_of_the_motion_along_the_path": 0.96, "atoms_around_the_adatom_A": "Fe 0.00 0.00 0.00; Ni -0.71 1.44 -1.55; Ni 0.66 -0.85 -1.96; Ni 1.81 1.30 -1.43; Ni -1.87 -0.77 -1.80; Ni 0.60 3.47 -1.22; Ni 3.14 -0.78 -1.89; Ni -0.65 -2.92 -2.27; Ni -3.19 1.36 -1.53; Ni -0.66 0.30 -3.79; Ni 1.87 -2.94 -2.28; Ni -1.95 3.48 -1.23"}, "site at the brink": {"energy_over_the_terrace_site_eV": 0.046, "nearest_neighbours_A": "2 Ni at 2.28, 1 Ni at 2.31", "distance_beyond_the_edge's_row_A": -1.41, "height_over_the_edge's_row_A": 1.79, "most_displaced_atom_of_the_slab": "Ni, by 0.07 Å", "adatom's_Bader_charge_e": 0.33, "adatom's_Hirshfeld_moment_muB_along_the_top_layer's": 3.4, "change_in_the_work_function_eV": -0.4, "atoms_around_the_adatom_A": "Fe 0.00 0.00 0.00; Ni -1.30 -0.42 -1.82; Ni 1.31 -0.42 -1.82; Ni 0.00 1.76 -1.50; Ni 0.00 -2.51 -2.17; Ni -2.51 1.70 -1.49; Ni 2.51 1.70 -1.49; Ni 0.00 0.72 -3.72; Ni -2.52 -2.53 -2.20; Ni 2.52 -2.53 -2.20"}, "saddle of the descent by a hop": {"energy_over_the_terrace_site_eV": 0.761, "nearest_neighbours_A": "2 Ni at 2.21", "distance_beyond_the_edge's_row_A": 0.95, "height_over_the_edge's_row_A": 1.52, "most_displaced_atom_of_the_slab": "Ni, by 0.08 Å", "adatom's_Bader_charge_e": 0.3, "adatom's_Hirshfeld_moment_muB_along_the_top_layer's": 3.54, "change_in_the_work_function_eV": -0.37, "adatom's_rough_share_of_the_motion_along_the_path": 0.97, "atoms_around_the_adatom_A": "Fe 0.00 0.00 0.00; Ni 1.33 -0.66 -1.63; Ni -1.33 -0.66 -1.63; Ni 0.00 -2.74 -1.95; Ni 0.00 0.52 -3.38; Ni 3.78 -0.67 -1.66; Ni -3.78 -0.66 -1.66"}, "saddle of the descent by exchange": {"energy_over_the_terrace_site_eV": 0.249, "nearest_neighbours_A": "1 Ni at 2.23, 2 Ni at 2.31", "distance_beyond_the_edge's_row_A": -0.82, "height_over_the_edge's_row_A": 1.42, "most_displaced_atom_of_the_slab": "Ni, by 0.83 Å", "adatom's_Bader_charge_e": 0.32, "adatom's_Hirshfeld_moment_muB_along_the_top_layer's": 3.3, "change_in_the_work_function_eV": -0.25, "adatom's_rough_share_of_the_motion_along_the_path": 0.29, "atoms_around_the_adatom_A": "Fe 0.00 0.00 0.00; Ni 0.00 1.88 -1.19; Ni 1.30 -1.11 -1.55; Ni -1.30 -1.10 -1.55; Ni 2.39 1.05 -1.22; Ni -2.39 1.05 -1.22; Ni 0.00 0.11 -3.31; Ni 0.00 -3.19 -1.93; Ni 1.31 2.26 -3.10; Ni -1.31 2.26 -3.10"}, "site at the step's foot": {"energy_over_the_terrace_site_eV": -0.682, "nearest_neighbours_A": "1 Ni at 2.34, 1 Ni at 2.40, 1 Ni at 2.41, 1 Ni at 2.46, 1 Ni at 2.47", "distance_beyond_the_edge's_row_A": 2.17, "height_over_the_edge's_row_A": -0.06, "most_displaced_atom_of_the_slab": "Ni, by 0.07 Å", "adatom's_Bader_charge_e": 0.37, "adatom's_Hirshfeld_moment_muB_along_the_top_layer's": 3.26, "change_in_the_work_function_eV": -0.13, "atoms_around_the_adatom_A": "Fe 0.00 0.00 0.00; Ni 0.01 -0.99 -2.12; Ni -1.26 1.16 -1.68; Ni 1.27 1.16 -1.68; Ni -1.24 -2.11 -0.28; Ni 1.26 -2.11 -0.28; Ni -2.51 -0.96 -2.05; Ni 2.53 -0.96 -2.05; Ni 0.01 3.29 -1.33; Ni -1.25 0.06 -3.99; Ni 1.27 0.06 -3.99"}, "saddle along the step's foot": {"energy_over_the_terrace_site_eV": -0.348, "nearest_neighbours_A": "1 Ni at 2.23, 1 Ni at 2.25, 2 Ni at 2.49", "distance_beyond_the_edge's_row_A": 2.09, "height_over_the_edge's_row_A": -0.09, "most_displaced_atom_of_the_slab": "Ni, by 0.18 Å", "adatom's_Bader_charge_e": 0.4, "adatom's_Hirshfeld_moment_muB_along_the_top_layer's": 3.31, "change_in_the_work_function_eV": -0.15, "adatom's_rough_share_of_the_motion_along_the_path": 0.91, "atoms_around_the_adatom_A": "Fe 0.00 0.00 0.00; Ni 0.00 1.35 -1.78; Ni 0.00 -2.24 -0.21; Ni 1.25 -0.88 -1.96; Ni -1.25 -0.88 -1.96; Ni 2.50 1.24 -1.64; Ni -2.50 1.24 -1.64; Ni 2.49 -2.07 -0.23; Ni -2.50 -2.07 -0.23; Ni -1.27 3.38 -1.31; Ni 1.27 3.38 -1.31; Ni 0.00 -3.09 -2.46; Ni 0.00 0.14 -3.95"}}, "clean_surface": {"work_function_eV": {"RPBE": 4.65, "r²SCAN+rVV10": 4.72}, "largest_Hirshfeld_moment_of_an_atom_muB": {"RPBE": 0.78, "r²SCAN+rVV10": 0.9}}, "free_atom": {"moment_muB": {"RPBE": 4.0, "r²SCAN+rVV10": 4.0}}, "run_times": ["r²SCAN+rVV10 relaxation of a bulk metal in the DFT code (1 atoms): 9 s on 8 vCPUs (AMD EPYC).", "r²SCAN+rVV10 relaxation of a clean slab (96 atoms): 1,199 s on 16 vCPUs (AMD EPYC).", "RPBE relaxation of a bulk metal in the DFT code (1 atoms): 8 s on 8 vCPUs (AMD EPYC).", "RPBE relaxation of a clean slab, 2 runs (96 atoms): 97 to 498 s each on 16 vCPUs (AMD EPYC).", "search for sites and paths on the learned potential PET-OMat-S v1.0.0 (97 atoms): 233 s on 8 vCPUs (AMD EPYC).", "RPBE single points that steer the search in the DFT code, 7 runs (97 atoms): 13 to 22 s each on one H100.", "search for sites and paths on the learned potential PET-OMat-S v1.0.0, corrected to the DFT points so far, 4 runs (97 atoms): 143 to 286 s each on 8 vCPUs (AMD EPYC, Intel Xeon).", "RPBE points that settle a minimum, and its search for lower states, in the DFT code, 4 runs (97 atoms): 31 to 46 s each on one H100.", "RPBE points that settle a saddle, and its search for lower states, in the DFT code, 4 runs (97 atoms): 35 to 55 s each on one H100.", "RPBE single point of a clean slab, with the search for lower states, in the DFT code (96 atoms): 333 s on 16 vCPUs (AMD EPYC).", "RPBE states of a free atom in the DFT code (1 atoms): 76 s on 8 vCPUs (AMD EPYC).", "RPBE single points for the adatom's vibrations in the DFT code, 6 runs (97 atoms): 33 to 51 s each on one H100.", "r²SCAN+rVV10 single point of a clean slab, with the search for lower states, in the DFT code (96 atoms): 935 s on 16 vCPUs (AMD EPYC).", "r²SCAN+rVV10 states of a free atom in the DFT code (1 atoms): 74 s on 8 vCPUs (AMD EPYC).", "r²SCAN+rVV10 points that settle a minimum, and its search for lower states, in the DFT code, 3 runs (97 atoms): 60 to 74 s each on one H100.", "r²SCAN+rVV10 points that settle a saddle, and its search for lower states, in the DFT code, 4 runs (97 atoms): 75 to 103 s each on one H100."]}